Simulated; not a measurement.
{"formula": "Pt5Ag2Zn", "space_group": "I4/mmm", "property": "relaxed structure and formation energy", "method": {"name": "r²SCAN", "program": "our DFT code", "known_error": "On alloys and other crystals with few anions or none in our tests, it missed measured formation enthalpies by 0.05 eV per atom and volumes by 1.5% on average. Its competing phases and elements may have used any of our builds. Put on one zero, their energies agreed within 0.13 meV per atom in nine of ten, but about one magnetic run in fifty ended in another state."}, "notes": ["A learned potential took the relaxation's first steps, and DFT finished it. No distortion of lower symmetry was looked for, except any that an order of spins or orbitals brings, so the crystal may be unstable against one.", "The values with spin–orbit coupling rest on a further run, with no atom moved. All the others leave it out. In our tests on six compounds, our DFT code and VASP differed by 0.01 eV per atom on average in the coupling's effect on the formation energy.", "The hull is built from a list of measured and predicted phases of these elements, in the same method. Most of those were relaxed by a learned potential and then loosely by DFT, which in a few left the potential's cell as it was.", "In our tests the cohesive energies of 22 transition metals missed by 0.4 eV per atom on average, and a compound carries its elements' errors in proportion.", "The states at the Fermi level are averaged over about 0.1 eV.", "A label such as Pt1 counts that element's sites, in the structure's order.", "The formation energy is relative to fcc Pt, fcc Ag and hcp Zn.", "Our list of phases has no other structure of this formula, so none was compared."], "values": {"formation_energy_eV_per_atom": -0.181, "energy_above_hull_meV_per_atom": 42, "cohesive_energy_eV_per_atom": 4.63, "band_gap_eV": 0.0, "states_at_fermi_level_per_eV_per_atom": 0.8, "unenhanced_sommerfeld_coefficient_mJ_per_K2_per_mol_of_atoms": 1.89, "density_g_per_cm3": 16.86, "volume_Å3_per_atom": 15.47, "magnetic_order": "none", "formation_energy_with_spin_orbit_eV_per_atom": -0.161, "band_gap_with_spin_orbit_eV": 0.0, "states_at_fermi_level_with_spin_orbit_per_eV_per_atom": 0.75, "dimensions_of_bonding": 3, "is_polar": false, "nearest_neighbours_Å": {"Pt–Pt": 2.71, "Pt–Zn": 2.71, "Ag–Ag": 2.8}, "neighbours": {"Pt1": "8 Pt at 2.71 Å and 4 Zn at 2.80 Å [cuboctahedron]", "Pt2": "6 Pt (2 at 2.71 and 4 at 2.80 Å), 2 Zn at 2.71 Å and 4 Ag at 2.88 Å [cuboctahedron]", "Ag": "4 Ag at 2.80 Å and 8 Pt at 2.88 Å [cuboctahedron]", "Zn": "12 Pt (8 at 2.71 and 4 at 2.80 Å) [cuboctahedron]"}, "shortest_distances_of_other_pairs_Å": {"Ag–Zn": 3.94, "Zn–Zn": 3.96}, "lowest_mixture_of_other_formulas": [{"formula": "PtAg", "space_group": "R-3m", "share_of_atoms": 0.5, "formation_energy_eV_per_atom": -0.082, "structure_is_from": "the Materials Project"}, {"formula": "Pt3Zn", "space_group": "Pm-3m", "share_of_atoms": 0.5, "formation_energy_eV_per_atom": -0.364, "structure_is_from": "the Materials Project"}], "energy_above_that_mixture_meV_per_atom": 42}, "structure": {"cell": {"a": 3.963, "c": 15.758}, "sites": [["Pt", "2a", 0, 0, 0], ["Pt", "8g", 0, 0.5, 0.1175], ["Ag", "4e", 0, 0, 0.2498], ["Zn", "2b", 0, 0, 0.5]], "relaxed_in": "r²SCAN", "before_relaxation": {"source": "a calculated one from the Alexandria database", "space_group": "I4/mmm", "cell": {"a": 4.005, "c": 15.855}, "sites": [["Pt", "2a", 0, 0, 0], ["Pt", "8g", 0, 0.5, 0.1175], ["Ag", "4e", 0, 0, 0.2501], ["Zn", "2b", 0, 0, 0.5]]}}, "notes_on_the_results": {"notes": ["No lower state came from starting with parallel or opposed spins."]}, "run_times": {"relaxation_and_ground_state": ["The learned potential PET-MAD, first guess at the structure, which DFT may not use (8 atoms): 18 s on 4 vCPUs (AMD EPYC).", "Our DFT code, r²SCAN single point, 9 runs (8 atoms): from 8 s (243 k-points, light settings) to 17 s (800 k-points) on 4 vCPUs (AMD EPYC), summing to 1.7 min.", "Our DFT code, r²SCAN single point, 3 runs (16 atoms, spin-polarised, light settings): from 13 s (196 k-points) to 22 s (288 k-points) on 16 vCPUs (AMD EPYC), summing to 50 s.", "Our DFT code, r²SCAN relaxation (8 atoms, 400 k-points, 5 steps): 20 s on 4 vCPUs (AMD EPYC).", "Our DFT code, r²SCAN single point with band energies (8 atoms, 400 k-points, bands at 172 k-points): 27 s on 4 vCPUs (AMD EPYC).", "Our DFT code, r²SCAN single point with density of states (8 atoms, 144 k-points, 1,152-point k-mesh for the density of states): 16 s on 4 vCPUs (AMD EPYC).", "Our DFT code, r²SCAN+SOC single point with density of states (8 atoms, 144 k-points, 1,152-point k-mesh for the density of states): 16 s on 16 vCPUs (AMD EPYC).", "Together these used 30 vCPU-minutes."]}}